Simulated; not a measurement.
{"material": "amorphous Ga₀.₇P₀.₃O₁.₈ on Si", "family": "amorphous insulators on silicon, germanium and other cubic channels", "design": {"channel": "Si", "host": "Ga", "guest": "P", "share": 0.3, "nitrogen": 0}, "what": "one cell of amorphous Ga₀.₇P₀.₃O₁.₈", "formula": "Ga28O72P12", "method": "Quenched from the melt with the learned potential PET-MAD, which also gave the vibrations, and relaxed with its cell in r²SCAN (our DFT code). The gap with vibrations is from one snapshot, so its difference from the gap at rest is noisy. A gap is at Γ. It passes over one filled level for every 20 anions, and up to as many empty ones that are spread over fewer than ten atoms. The optical permittivity is from r²SCAN in VASP.", "check_against_measurements": {"summary": "This method failed its check, against internal photoemission from one group on 12 channels and photoemission from seven groups on silicon. Between channels, a change in the insulator's conduction edge over the channel's valence edge was 0.68 eV off (root mean square), where 0.5 was allowed and predicting no change gives 0.70. A change of insulator was 0.69 eV off for electrons, against 0.64, and 0.87 for holes, against 0.92. Without silica, both were about twice as far off as predicting no change. Against internal photoemission, the conduction edges of insulators other than silica lay 0.5 eV too low on silicon, on average, and 0.5 eV too high on germanium. Barriers for holes were 0.7 eV too high on average, and Al₂O₃'s and HfO₂'s on silicon 0.9 to 2.3 eV too high. Nine of the alloy channels weren't compared, SiGe among them. The channel's gap, which the barrier for electrons subtracts, is unchecked, as are the density, the permittivity and the bonds.", "properties": {}}, "caveats": ["By our own rule, a cell is partly crystallised if its cations' strongest Bragg peak is over half a perfect crystal's. Glassy ones have 0.15 to 0.4 of it, and some lie between.", "The hybrid's gaps of these glasses can miss those of real films by about 2 eV either way. Silica's is 9.9 eV against a measured 8.9 (Afanas'ev and Stesmans, 2000)."], "quench_ps": 14.4, "partly_crystallised": false, "density_g_cm3": 3.439, "optical_permittivity_zz": 2.547, "gap_ev": {"r2scan": 3.511, "hse06": 4.688, "dielectric_dependent_pbe0": 6.901, "dielectric_dependent_pbe0_with_vibrations": 6.899}, "cations": {"Ga": {"anions_around": 4.143, "median_bond_angstrom": 1.862}, "P": {"anions_around": 4.0, "median_bond_angstrom": 1.532}}, "largest_force_left_ev_angstrom": 0.035, "structure_from_learned_potential": {"lattice_angstrom": [[11.91, 0.0, 0.0], [0.0, 11.91, 0.0], [0.0, 0.0, 11.91]], "sites_fractional": [["P", 0.2938, 0.6015, 0.3657], ["Ga", 0.1513, 0.6196, 0.5821], ["O", 0.7558, 0.1761, 0.7261], ["Ga", 0.7766, 0.0891, 0.5844], ["O", 0.2662, 0.8744, 0.4351], ["O", 0.7584, 0.2332, 0.5153], ["P", 0.1911, 0.2276, 0.0879], ["P", 0.6127, 0.9887, 0.2316], ["P", 0.4785, 0.2134, 0.7189], ["O", 0.3243, 0.7458, 0.0668], ["Ga", 0.1391, 0.5802, 0.8278], ["O", 0.8244, 0.1925, 0.1257], ["O", 0.3673, 0.9536, 0.0711], ["O", 0.5656, 0.7816, 0.5069], ["O", 0.9278, 0.2587, 0.303], ["O", 0.0174, 0.2859, 0.5305], ["O", 0.7078, 0.299, 0.9383], ["O", 0.8501, 0.4305, 0.4547], ["O", 0.2486, 0.4661, 0.7957], ["P", 0.5803, 0.498, 0.6477], ["O", 0.9567, 0.0081, 0.2537], ["O", 0.8348, 0.9963, 0.7066], ["O", 0.0336, 0.8355, 0.3931], ["P", 0.2749, 0.9735, 0.5147], ["O", 0.8586, 0.6428, 0.3388], ["Ga", 0.3974, 0.4795, 0.8474], ["O", 0.2113, 0.8819, 0.1877], ["O", 0.0046, 0.5122, 0.856], ["O", 0.2021, 0.2217, 0.6638], ["O", 0.4851, 0.0825, 0.7162], ["O", 0.3905, 0.6302, 0.8991], ["Ga", 0.8759, 0.4155, 0.2947], ["P", 0.5544, 0.7525, 0.6319], ["Ga", 0.1734, 0.369, 0.7006], ["O", 0.5478, 0.7024, 0.1027], ["O", 0.6374, 0.828, 0.6936], ["Ga", 0.5127, 0.6967, 0.2465], ["Ga", 0.3526, 0.8725, 0.7568], ["O", 0.2752, 0.6257, 0.4921], ["Ga", 0.6751, 0.8775, 0.4569], ["Ga", 0.5519, 0.2837, 0.9704], ["P", 0.3299, 0.8554, 0.1434], ["O", 0.0315, 0.451, 0.3338], ["O", 0.7144, 0.3409, 0.3103], ["O", 0.785, 0.7236, 0.1589], ["O", 0.6167, 0.8897, 0.3159], ["Ga", 0.2442, 0.1701, 0.8158], ["O", 0.203, 0.2559, 0.3803], ["O", 0.2807, 0.9319, 0.6356], ["Ga", 0.4072, 0.0133, 0.9332], ["Ga", 0.8401, 0.2345, 0.983], ["O", 0.8274, 0.851, 0.4553], ["O", 0.5699, 0.2668, 0.7907], ["O", 0.2864, 0.0271, 0.8398], ["Ga", 0.9591, 0.1459, 0.1993], ["Ga", 0.443, 0.1504, 0.1366], ["O", 0.496, 0.0458, 0.2362], ["Ga", 0.6946, 0.2248, 0.2133], ["Ga", 0.508, 0.0798, 0.5582], ["O", 0.4182, 0.6245, 0.3425], ["Ga", 0.0042, 0.4514, 0.491], ["O", 0.4075, 0.8251, 0.2383], ["O", 0.1727, 0.3444, 0.1413], ["O", 0.0071, 0.6193, 0.516], ["O", 0.2926, 0.1734, 0.1497], ["O", 0.6875, 0.0241, 0.8587], ["O", 0.8766, 0.1147, 0.8879], ["O", 0.9012, 0.0729, 0.4886], ["O", 0.6465, 0.0174, 0.5291], ["O", 0.8699, 0.3731, 0.7755], ["Ga", 0.1547, 0.2056, 0.5116], ["Ga", 0.9314, 0.7264, 0.4385], ["O", 0.6019, 0.6291, 0.6422], ["O", 0.7091, 0.7894, 0.9274], ["O", 0.0675, 0.318, 0.8021], ["O", 0.4974, 0.237, 0.5912], ["O", 0.6788, 0.4567, 0.717], ["Ga", 0.1651, 0.3753, 0.2962], ["O", 0.1878, 0.6372, 0.9614], ["Ga", 0.9314, 0.9575, 0.3898], ["Ga", 0.7041, 0.3694, 0.4621], ["O", 0.6411, 0.9402, 0.1168], ["Ga", 0.1729, 0.823, 0.3254], ["O", 0.4662, 0.4792, 0.7004], ["Ga", 0.9024, 0.2264, 0.4513], ["O", 0.2739, 0.8054, 0.8711], ["O", 0.9466, 0.3437, 0.9707], ["O", 0.6528, 0.634, 0.3014], ["O", 0.477, 0.9022, 0.854], ["Ga", 0.6301, 0.8786, 0.8419], ["O", 0.2728, 0.4801, 0.3334], ["O", 0.6957, 0.0797, 0.2744], ["P", 0.2965, 0.7036, 0.9449], ["O", 0.3846, 0.038, 0.4834], ["O", 0.1279, 0.4624, 0.5891], ["O", 0.1484, 0.6808, 0.7167], ["O", 0.0832, 0.1575, 0.1074], ["P", 0.7698, 0.6304, 0.2456], ["O", 0.4353, 0.7586, 0.6745], ["O", 0.5913, 0.452, 0.5272], ["Ga", 0.6698, 0.7831, 0.0704], ["O", 0.5651, 0.2531, 0.1328], ["O", 0.2149, 0.232, 0.9604], ["Ga", 0.7223, 0.3246, 0.7835], ["O", 0.4661, 0.4052, 0.9559], ["O", 0.2107, 0.6764, 0.2996], ["O", 0.3724, 0.2556, 0.7767], ["P", 0.7915, 0.0715, 0.8019], ["O", 0.4712, 0.1421, 0.9817], ["O", 0.8035, 0.5134, 0.1967], ["P", 0.9718, 0.388, 0.8518], ["O", 0.1717, 0.0498, 0.5003]]}, "structure_after_r2scan": {"lattice_angstrom": [[11.454, 0.425, 0.348], [0.425, 11.826, -0.067], [0.348, -0.067, 12.416]], "sites_fractional": [["P", 0.3033, 0.5956, 0.378], ["Ga", 0.129, 0.6237, 0.5869], ["O", 0.7541, 0.1651, 0.7221], ["Ga", 0.7827, 0.0856, 0.5812], ["O", 0.2748, 0.8689, 0.4524], ["O", 0.7596, 0.2336, 0.5175], ["P", 0.1852, 0.2593, 0.1035], ["P", 0.6053, 0.9831, 0.2306], ["P", 0.4693, 0.2198, 0.7311], ["O", 0.2924, 0.7515, 0.0616], ["Ga", 0.1235, 0.5847, 0.8211], ["O", 0.8262, 0.1988, 0.1212], ["O", 0.3604, 0.9485, 0.0664], ["O", 0.579, 0.777, 0.5157], ["O", 0.9253, 0.2645, 0.3052], ["O", 0.0184, 0.2873, 0.5256], ["O", 0.7109, 0.294, 0.929], ["O", 0.8378, 0.435, 0.4504], ["O", 0.2504, 0.4778, 0.7856], ["P", 0.5894, 0.4946, 0.6478], ["O", 0.9583, 0.015, 0.2495], ["O", 0.8468, 0.9846, 0.696], ["O", 0.0415, 0.8359, 0.3938], ["P", 0.2796, 0.97, 0.5293], ["O", 0.888, 0.6542, 0.3091], ["Ga", 0.3934, 0.4854, 0.851], ["O", 0.2047, 0.8921, 0.2034], ["O", 0.0077, 0.4865, 0.851], ["O", 0.265, 0.2637, 0.5946], ["O", 0.4709, 0.0887, 0.7268], ["O", 0.3786, 0.6377, 0.8991], ["Ga", 0.9017, 0.425, 0.3054], ["P", 0.5676, 0.7463, 0.6345], ["Ga", 0.2103, 0.3764, 0.6807], ["O", 0.556, 0.6709, 0.1055], ["O", 0.6413, 0.8223, 0.697], ["Ga", 0.5169, 0.6824, 0.2452], ["Ga", 0.3485, 0.857, 0.7562], ["O", 0.2663, 0.614, 0.4989], ["Ga", 0.665, 0.8848, 0.452], ["Ga", 0.547, 0.2818, 0.9667], ["P", 0.3197, 0.8549, 0.1387], ["O", 0.0435, 0.4594, 0.3596], ["O", 0.6728, 0.3305, 0.3161], ["O", 0.7974, 0.7033, 0.1357], ["O", 0.5991, 0.8978, 0.3236], ["Ga", 0.2245, 0.2093, 0.862], ["O", 0.2019, 0.2392, 0.3578], ["O", 0.2781, 0.9323, 0.6475], ["Ga", 0.3845, 0.0188, 0.9322], ["Ga", 0.8424, 0.2174, 0.977], ["O", 0.8233, 0.8565, 0.4365], ["O", 0.5607, 0.267, 0.8003], ["O", 0.251, 0.0612, 0.8697], ["Ga", 0.9591, 0.1533, 0.1982], ["Ga", 0.4439, 0.1503, 0.1275], ["O", 0.4821, 0.0449, 0.2266], ["Ga", 0.6848, 0.226, 0.2113], ["Ga", 0.5027, 0.0884, 0.5741], ["O", 0.4312, 0.6249, 0.3581], ["Ga", 0.9913, 0.4519, 0.5073], ["O", 0.404, 0.8117, 0.2208], ["O", 0.1497, 0.3696, 0.1664], ["O", 0.986, 0.6259, 0.5197], ["O", 0.2925, 0.1997, 0.1518], ["O", 0.6859, 0.0122, 0.8474], ["O", 0.8748, 0.0966, 0.8769], ["O", 0.913, 0.0697, 0.4831], ["O", 0.6484, 0.02, 0.5351], ["O", 0.8919, 0.3408, 0.7653], ["Ga", 0.1723, 0.214, 0.497], ["Ga", 0.9335, 0.7283, 0.4245], ["O", 0.6254, 0.622, 0.6438], ["O", 0.6953, 0.7777, 0.9253], ["O", 0.1064, 0.2959, 0.7882], ["O", 0.5032, 0.2437, 0.6107], ["O", 0.6946, 0.4354, 0.6983], ["Ga", 0.1816, 0.3798, 0.3106], ["O", 0.1617, 0.6483, 0.9506], ["Ga", 0.9334, 0.9589, 0.3783], ["Ga", 0.6935, 0.3629, 0.454], ["O", 0.6421, 0.9185, 0.126], ["Ga", 0.1933, 0.826, 0.3374], ["O", 0.4757, 0.4901, 0.7136], ["Ga", 0.9098, 0.224, 0.4494], ["O", 0.2541, 0.8172, 0.8721], ["O", 0.9639, 0.3086, 0.9501], ["O", 0.6696, 0.6515, 0.3002], ["O", 0.4612, 0.9048, 0.8476], ["Ga", 0.6229, 0.8721, 0.8403], ["O", 0.2969, 0.4727, 0.3417], ["O", 0.6887, 0.0743, 0.2596], ["P", 0.2726, 0.7126, 0.9424], ["O", 0.3982, 0.0219, 0.4988], ["O", 0.1032, 0.4704, 0.6103], ["O", 0.1258, 0.6882, 0.7168], ["O", 0.0856, 0.1787, 0.1076], ["P", 0.7883, 0.6308, 0.2357], ["O", 0.4409, 0.7456, 0.6772], ["O", 0.5823, 0.4554, 0.5315], ["Ga", 0.667, 0.7648, 0.0659], ["O", 0.5645, 0.2488, 0.1187], ["O", 0.2133, 0.292, 0.9863], ["Ga", 0.7297, 0.3129, 0.7802], ["O", 0.4546, 0.4094, 0.9581], ["O", 0.2208, 0.6732, 0.3124], ["O", 0.3514, 0.2715, 0.7818], ["P", 0.7943, 0.057, 0.7917], ["O", 0.4655, 0.1378, 0.978], ["O", 0.818, 0.5023, 0.2062], ["P", 0.9888, 0.3612, 0.8398], ["O", 0.1764, 0.0558, 0.5142]]}, "run_times": ["r²SCAN and HSE06 on the channel's crystal in our DFT code (8 atoms): 26 s on 16 vCPUs (Intel Xeon).", "melt, quench and vibrations of the glass with PET-MAD, 6 runs (112 atoms): 981 to 3,037 s each on 4 vCPUs (AMD EPYC, Intel Xeon).", "r²SCAN relaxation of the glass in our DFT code, 6 runs (112 atoms): 212 to 988 s each on 16 vCPUs (AMD EPYC, Intel Xeon).", "levels of the glass in our DFT code, once with HSE06 and twice with dielectric-dependent PBE0, 6 runs (112 atoms): 324 to 990 s each on 16 vCPUs (AMD EPYC, Intel Xeon).", "melt and quench of the insulator on the channel with PET-MAD, 10 runs (233 atoms): 658 to 1,664 s each on 16 vCPUs (AMD EPYC, Intel Xeon).", "r²SCAN relaxation of the stack in our DFT code, 10 runs (233 atoms): 128 to 502 s each on 16 vCPUs (AMD EPYC, Intel Xeon)."]}